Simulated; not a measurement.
{"material": "La on Cd₂SeTe(110)", "family": "semiconductors under one contact", "design": {"semiconductor": "Cd2SeTe", "face": "(110)", "contact": "La"}, "name": "La on Cd₂SeTe(110)", "semiconductor": "Cd2SeTe", "semiconductor_face": "(110)", "contact": "La", "contact_structure": "fcc", "contact_space_group": "Fm-3m", "spin": "none, so any magnetic order is left out", "terminating_element": null, "segregated_element": null, "method": "Periodic cells of alternating semiconductor and contact, each with two interfaces and its own orientation of the contact, which takes the strain. The learned potential PET-MAD chose each cell's endings and arrangement. Our DFT code then relaxed all but the semiconductor's middle in r²SCAN (PAW, 480 eV). A barrier joins r²SCAN's Fermi level to the bulk's HSE06 band edges through the electrostatic potential in that middle, with spin–orbit coupling in the valence edge. It and the interface energy are means of the cell's two interfaces. The interface energy is against the bulk semiconductor and the strained contact, whose strain energy is the learned potential's, at the chemical potentials given, which are in the middle of any range that is left free, and against the pure element for any added atoms. That with no reservoir has each cell at the potentials that favour it least, of those that the two crystals allow with the difference between the two mixed elements held as given. A relaxation has settled once its forces are under 0.12 eV/Å and the next step promises under 0.03 eV, or once they are under 0.35 eV/Å and two steps have gained under 0.03 eV.", "check_against_measurements": {"summary": "The calculated electron barriers were compared with 84 published values, for cleanly laid metals and a few silicides on 16 semiconductors, and their difference between two semiconductors under one contact was 0.42 eV off (root mean square), or 0.38 eV without two partly finished cases. Diamond, SiC, GaN and ZnO were then set aside, as their barriers had been 0.6 to 1.2 eV off in separate checks of changing the contact, and on the other eleven it was 0.30 eV off, against 0.58 eV for predicting none, with barriers that were 0.16 eV too low on average, and nearly 0.4 eV on ZnS, ZnTe and CdTe. The difference between two contacts on one III–V crystal was worse than predicting none, and so was that between two nitrides or other such compounds on Si or Ge. On Ge, counting a later comparison, six of the seven contacts that were calculated under 0.35 eV measure 0.49 to 0.60. The ordered alloys, InAs, GaSb, AlSb, AlP, BP, BAs, BeTe, CdSe, the polar faces of CdS, compound contacts on any of these but Si and Ge, hole barriers, interface energies and the effect of changing the face are unchecked.", "properties": {"electron barrier": {"bar": "missed, with an error in a change of 0.42 eV, against a bar of 0.40 and 1.50 for predicting no change, once two partly finished cases are counted", "least_change_taken_as_resolved": "0.45 eV"}}, "failed": {"a barrier's change between two contacts on one III–V crystal": "an error in a change of 0.22 eV, against a bar of 0.40 and 0.17 for predicting no change", "a barrier's change between two nitrides or other such compounds on Si or Ge": "an error in a change of 0.36 eV, against a bar of 0.40 and 0.26 for predicting no change"}}, "notes": ["every interface is clean and at 0 K; the search lets the outer 3 to 4 Å of each crystal mix, which for a reactive metal can take up most or all of the contact, as that may be only 11 Å thick", "the search is short and can miss the lowest arrangement, and the barriers have no image lowering or band bending", "the k-mesh is shifted to leave out the zone's centre, so states at a band's very edge aren't sampled; a negative barrier means that the Fermi level lies in the band, and its size is rough", "VASP supplied the band edges' small steps from the k-mesh to the true extrema, and the spin–orbit shift", "the two mixed elements' chemical potentials differ as the energies of formation of CdSe and CdTe do, or as nearly as the contact allows", "Cd₂SeTe is an ordered crystal, which stands for the alloy with equal parts", "a parent compound's calculated gap is 0.2 to 0.4 eV too narrow, so this crystal's is probably narrower than the real alloy's"], "caution": "Some of these results are doubtful; see the notes after them.", "electron_barrier_eV": -0.26, "hole_barrier_eV": 1.35, "hse06_band_gap_eV": 1.1, "interface_energy_J_per_m2": -4.26, "interface_energy_with_no_reservoir_J_per_m2": -3.71, "values_are": "means over the cells", "cells_without_a_result": 0, "barrier_standard_error_eV": 0.14, "barrier_standard_error_is": "from the 0.14 eV by which such a contact's cells usually scatter", "chemical_potentials_against_the_elements_eV": {"Cd": -0.55, "Se": -0.95, "Te": -0.55, "La": 0.0}, "cells": [{"contact_face": "(110)", "contact_strains_percent": [-1.7, -2.3], "area_angstrom2": 56.9, "formula": "Cd23La21Se14Te16", "electron_barrier_eV": -0.26, "hole_barrier_eV": 1.35, "interface_energy_J_per_m2": -4.26, "k_mesh": [4, 4, 1], "largest_force_eV_per_angstrom": 0.057, "relaxation_settled": true, "thickest_mixed_layer_angstrom": 7.3, "contact_atoms": 21, "contact_atoms_over_3.6_angstrom_from_the_semiconductors": 1, "structure_from_the_learned_potential": {"lattice_angstrom": [[0.0, 6.324, 0.0], [-9.002, 0.0, 0.0], [3.248, -3.144, 41.794]], "species": ["Te", "La", "La", "Cd", "Te", "La", "Se", "Te", "Se", "La", "Se", "La", "Cd", "La", "Cd", "Te", "Cd", "Te", "Cd", "Se", "Cd", "Se", "Cd", "Cd", "Te", "Cd", "Te", "Se", "Cd", "Se", "Cd", "Cd", "Te", "Cd", "Te", "Se", "Cd", "Se", "Cd", "Cd", "Te", "Cd", "Te", "Se", "Cd", "Se", "Cd", "Cd", "Te", "Te", "Cd", "La", "Se", "Cd", "La", "Te", "La", "Se", "Se", "La", "Te", "Cd", "La", "La", "Te", "La", "La", "La", "La", "La", "La", "La", "La", "La"], "cartesian_positions_angstrom": [[-7.25, 3.016, -17.744], [-4.509, 4.609, -18.105], [-2.234, 0.416, -16.235], [-5.533, -0.283, -15.234], [-2.134, 3.548, -16.154], [-8.015, 3.541, -14.734], [-8.536, 0.295, -15.018], [-2.982, 0.435, -13.133], [-6.25, 1.97, -12.9], [-3.724, 3.61, -13.274], [-0.77, 3.604, -12.467], [-9.022, 0.726, -11.871], [-6.821, 4.362, -11.376], [-4.823, 0.457, -10.528], [-1.817, 4.714, -10.11], [-2.282, 1.743, -9.139], [-4.431, 3.726, -9.679], [-7.228, 1.951, -9.155], [-8.377, 5.548, -9.023], [-4.559, 4.874, -7.002], [-6.692, 3.316, -6.644], [-0.006, 4.668, -6.606], [-2.352, 3.316, -6.708], [-4.501, 6.213, -4.5], [-6.751, 1.58, -4.5], [0.0, 6.213, -4.5], [-2.25, 1.58, -4.5], [-4.501, 4.744, -2.25], [-6.751, 3.273, -2.25], [0.0, 4.744, -2.25], [-2.25, 3.273, -2.25], [-4.501, 6.213, 0.0], [-6.751, 1.58, 0.0], [0.0, 6.213, 0.0], [-2.25, 1.58, 0.0], [-4.501, 4.744, 2.25], [-6.751, 3.273, 2.25], [0.0, 4.744, 2.25], [-2.25, 3.273, 2.25], [-4.501, 6.213, 4.5], [-6.751, 1.58, 4.5], [0.0, 6.213, 4.5], [-2.25, 1.58, 4.5], [-4.546, 4.874, 6.86], [-6.59, 3.182, 6.804], [0.04, 4.599, 6.645], [-2.385, 3.378, 6.628], [-9.184, 0.068, 8.456], [-2.446, 1.709, 8.917], [-6.735, 1.588, 9.217], [-4.34, 5.823, 9.522], [-9.289, 2.192, 11.123], [-0.518, 5.246, 11.166], [-5.426, 3.593, 11.097], [-3.086, 5.154, 12.917], [-2.786, 1.984, 13.191], [-7.388, 5.247, 13.249], [-7.562, 1.996, 13.549], [-5.211, 5.303, 15.192], [-5.183, 2.121, 15.317], [-0.642, 5.096, 15.425], [-3.078, 1.481, 17.809], [-9.634, 1.913, 15.764], [-3.207, -1.521, 17.265], [-7.245, 2.781, 17.927], [-6.518, -0.311, 18.211], [-4.491, 3.17, 19.986], [-0.613, 4.908, 18.866], [-7.328, 3.026, 21.276], [-3.896, -0.106, 20.886], [-0.734, 1.481, 19.969], [-6.956, -0.032, 22.428], [-4.633, 3.09, 23.754], [-1.476, 4.495, 22.376]]}, "structure_relaxed_in_r2scan": {"lattice_angstrom": [[0.0, 6.324, 0.0], [-9.002, 0.0, 0.0], [3.089, -3.357, 41.86]], "species": ["Te", "La", "La", "Cd", "Te", "La", "Se", "Te", "Se", "La", "Se", "La", "Cd", "La", "Cd", "Te", "Cd", "Te", "Cd", "Se", "Cd", "Se", "Cd", "Cd", "Te", "Cd", "Te", "Se", "Cd", "Se", "Cd", "Cd", "Te", "Cd", "Te", "Se", "Cd", "Se", "Cd", "Cd", "Te", "Cd", "Te", "Se", "Cd", "Se", "Cd", "Cd", "Te", "Te", "Cd", "La", "Se", "Cd", "La", "Te", "La", "Se", "Se", "La", "Te", "Cd", "La", "La", "Te", "La", "La", "La", "La", "La", "La", "La", "La", "La"], "cartesian_positions_angstrom": [[-7.361, 3.103, -17.88], [-4.545, 4.518, -18.015], [-2.188, 0.46, -16.215], [-5.538, -0.354, -15.238], [-2.092, 3.591, -16.102], [-7.966, 3.516, -14.761], [-8.443, 0.281, -15.092], [-2.941, 0.472, -13.136], [-6.222, 1.976, -12.9], [-3.682, 3.638, -13.196], [-0.688, 3.618, -12.44], [-8.935, 0.741, -11.917], [-6.859, 4.369, -11.407], [-4.828, 0.501, -10.541], [-1.918, 4.789, -10.142], [-2.224, 1.796, -9.188], [-4.498, 3.716, -9.657], [-7.246, 1.984, -9.142], [-8.46, 5.581, -9.023], [-4.545, 4.871, -6.944], [-6.694, 3.337, -6.651], [-0.019, 4.667, -6.587], [-2.349, 3.297, -6.746], [-4.501, 6.213, -4.5], [-6.751, 1.58, -4.5], [0.0, 6.213, -4.5], [-2.25, 1.58, -4.5], [-4.501, 4.744, -2.25], [-6.751, 3.273, -2.25], [0.0, 4.744, -2.25], [-2.25, 3.273, -2.25], [-4.501, 6.213, 0.0], [-6.751, 1.58, 0.0], [0.0, 6.213, 0.0], [-2.25, 1.58, 0.0], [-4.501, 4.744, 2.25], [-6.751, 3.273, 2.25], [0.0, 4.744, 2.25], [-2.25, 3.273, 2.25], [-4.501, 6.213, 4.5], [-6.751, 1.58, 4.5], [0.0, 6.213, 4.5], [-2.25, 1.58, 4.5], [-4.513, 4.844, 6.808], [-6.566, 3.154, 6.864], [0.091, 4.606, 6.632], [-2.33, 3.378, 6.659], [-9.041, 0.069, 8.485], [-2.358, 1.645, 8.877], [-6.634, 1.571, 9.253], [-4.006, 5.592, 9.52], [-9.235, 2.285, 11.121], [-0.436, 5.334, 11.153], [-5.452, 3.734, 11.206], [-2.944, 5.243, 13.009], [-2.838, 2.075, 13.076], [-7.401, 5.362, 13.33], [-7.57, 2.114, 13.543], [-5.132, 5.419, 15.163], [-5.204, 2.273, 15.358], [-0.565, 5.259, 15.57], [-3.224, 1.48, 17.769], [-9.675, 2.082, 15.704], [-3.182, -1.52, 17.298], [-7.397, 2.699, 17.99], [-6.748, -0.422, 17.743], [-4.673, 3.272, 19.82], [-0.602, 4.916, 19.095], [-7.567, 3.054, 21.617], [-4.097, -0.067, 20.79], [-0.937, 1.53, 19.987], [-7.2, -0.204, 22.517], [-4.766, 2.961, 23.679], [-1.658, 4.311, 22.554]]}}], "notes_on_the_results": {"notes": ["in cell 1 the two interfaces together are rich in the semiconductor's anions, as the search could choose among a face's endings and add atoms; a real contact with fewer to draw on could have another barrier", "at electron barriers under 0.14 eV the Fermi level is inside r²SCAN's own conduction band, whose electrons may hold the barrier up", "in its cell the two crystals have mixed, so the interface isn't abrupt: the barrier there is that of the mixed layer found, and not of the contact's own crystal and face, and the interface energy includes the heat of that reaction, as far as this thin cell and short search let it go", "the search could add or remove atoms at the chemical potentials given, as if from a reservoir, and the interface energy includes what that gained; had the two crystals been their only source, with pure elements left over or the alloy's proportions shifted, the same cells would give −3.71 J/m², or less if those elements reacted in turn", "in cell 1 the thin contact has sheared, changed its structure or lost its order, as most atoms in its middle have left its crystal's sites, and the interface energy includes what that gained"]}, "run_times": ["structure search with the learned potential PET-MAD, 3 runs (74 to 104 atoms): 475 to 550 s each on 16 vCPUs (Intel Xeon).", "r²SCAN relaxation in our DFT code (74 atoms): 235 s on 16 vCPUs (Intel Xeon).", "r²SCAN single point in our DFT code (74 atoms): 590 s on 16 vCPUs (AMD EPYC)."]}